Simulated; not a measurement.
{"formula": "La3Mn4Sn4", "space_group": "Immm", "property": "surface energy and work function", "of": {"face": "(0 0 1)", "terminations": ["half a plane of La, with 2 Mn at 0.71 Å beneath it as cut", "half a plane of La, with LaSn2 at 1.94 Å beneath it as cut"]}, "method": {"name": "r²SCAN on a slab", "program": "dft", "known_error": "In our r²SCAN tests on four faces of Fe and Ni, work functions were 0.25 to 1.0 eV too low, and Fe's mean surface energy matched measurement; other magnets' are untested."}, "notes": ["The slab was started in the crystal's magnetic order, and no other was tried at the face.", "The surface stress is rough: in our test on one face of a metal, it went from 0.8 to 1.9 N/m with the mesh and the thickness.", "The moments are sizes, for each element's outermost atoms, however deep those lie. Each is within a sphere whose radius is about 0.4 of its atom's shortest bond, so a change in that bond at the face changes the value by that alone.", "The cut leaves half of one plane on each side, and a face that ends in a whole plane can have very different values.", "The cut breaks 19.7 La–Mn (3.38 to 3.81 Å), 11.2 La–Sn (3.34 to 3.39 Å), 5.6 Mn–Sn (2.80 Å) and 1.4 La–La (3.89 Å) bonds per nm², for the two new faces together.", "The slab's two sides differ, so its energy and stress are their means, and any pair of numbers is in the order of the terminations.", "The slab is bare and stoichiometric. A learned potential (PET-OMat) chose its cut and starting positions, from which r²SCAN relaxed it, with its middle held. A reconstruction may have been missed, and no other thickness was tried.", "The values leave out spin–orbit coupling.", "The remaining notes are on the crystal's structure and ground state.", "r²SCAN can give a metal moments that are too large, or that the real one lacks, and can choose the wrong order.", "r²SCAN's large moments on Mn made several metals' volumes over 5% too large in our tests."], "structure": {"cell": {"a": 4.711, "b": 7.553, "c": 15.347}, "sites": [["La", "2a", 0, 0, 0], ["La", "4j", 0.5, 0, 0.3733], ["Mn", "8l", 0, 0.3156, 0.3273], ["Sn", "4h", 0, 0.1954, 0.5], ["Sn", "4i", 0, 0, 0.2177]], "relaxed_in": "r²SCAN", "starting_structure": "a calculated one from the Open Quantum Materials Database", "slab": {"atoms": 44, "thickness_A": 15.3, "surface_cell": {"a": 7.55, "b": 9.42, "gamma": 90.0}}}, "values": {"mean_surface_energy_J_per_m2": 1.1, "work_function_eV": [2.73, 2.36], "mean_tensile_surface_stress_averaged_over_directions_N_per_m": 0.5, "outer_atoms_move_out_from_slab_middle_A": [{"La": -0.16}, {"La": -0.27}], "moment_within_spheres_of_topmost_atoms_μB": [{"Mn": 4.06}, {"Mn": 4.07}], "their_moment_within_spheres_in_the_crystal_μB": [{"Mn": 4.05}, {"Mn": 4.05}]}, "ground_state": {"method": "r²SCAN", "program": "dft", "energy_above_hull_meV_per_atom": 0, "magnetic_order": "antiferromagnetic"}, "notes_on_the_results": {"notes": ["Another cut of this face gives 1.13 J/m², as the mean of its two sides.", "Another cut of this face gives 1.15 J/m²."]}, "run_times": {"this_property": ["The learned potential PET-OMat, first guess at the structure, which DFT may not use (11 atoms): 9 s on 4 vCPUs (Intel Xeon).", "The learned potential PET-OMat, screening and relaxations of candidate slabs, 3 runs (at most 96 atoms): from 33 s (1 face) to 3.4 min (13 faces) on 16 vCPUs, summing to 5.0 min.", "r²SCAN relaxation in a fixed cell, 5 runs (spin-polarised, cell with vacuum): from 1.8 min (22 atoms, 64 k-points, 5 steps) to 5.9 min (55 atoms, 15 k-points, 5 steps) on 16 vCPUs, summing to 20 min.", "r²SCAN single point, 10 runs (spin-polarised): from 1.9 min (11 atoms, 840 k-points) to 8.4 min (55 atoms, 32 k-points, cell with vacuum) on 16 vCPUs, summing to 51 min.", "Together these used 20 vCPU-hours.", "These runs were for 5 cuts of its faces together."]}}